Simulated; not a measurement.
{"formula": "FeAs3O9", "space_group": "Cc", "property": "orbital make-up of the electronic states", "method": {"name": "r²SCAN+U (U = 2.5 eV on Fe), with Löwdin's projections of the states", "program": "our DFT code", "known_error": "In our tests on eleven compounds of Cr to Ni, VASP's U, which acts on other orbitals than our DFT code's, gave the d states 1 to 9 points more of the valence edge, in one made the lowest empty state another band's, and moved the d states' centre up by up to 0.4 eV and the anion's p down by up to 0.6 in the five where those were compared, while another choice of orbitals often changes a share by 10 to 60% of itself."}, "notes": ["Our DFT code projects the states on free atoms' orbitals, made orthogonal by Löwdin's method, and our own script averages over energy, so counts and shares are approximate.", "A shell's centre is the mean energy of the middle 80% of its filled states, over all its element's atoms, and its marks are the means around their 10% and 90% points. Its count includes its share of the bonds, so a formally empty shell has one too.", "What a shell has below the lowest energy that is counted, as in the 2s bands of N, O and F, is left out, so its count can be short.", "Energies are from the valence-band top, and states are counted down to −12 eV, or −17 for As 4s. A shell may have gaps between its marks, so its centre is a mean and needn't be a level. Weight in a distant band can pull a mark far out, and the centre too.", "The U lowers the filled states of the shell that it acts on and raises the empty ones, so these figures depend on its size.", "The shares of the highest filled and the lowest empty state are means over any states that are degenerate with them. Those within 0.3 eV can differ, since a flatter band nearby can outweigh that state.", "The rest of the states lies in shells that aren't named, such as most elements' outer s, or in no orbital, as between the atoms. Most metals' empty p shells aren't projected on, so their neighbours' counts and shares take in part of that weight.", "The remaining notes are on the crystal's structure and ground state.", "In our tests on oxides, the gap in r²SCAN with a U missed measured ones by 0.5 eV on average, and was about as often too wide as too narrow.", "r²SCAN+U can choose the wrong magnetic order, or give one to a crystal that really has none."], "values": {"filled_shells": {"Fe 3d": {"electrons_per_atom": 5.6, "centre_eV": -5.51, "lower_mark_eV": -7.1, "upper_mark_eV": -1.7}, "As 4s": {"electrons_per_atom": 0.5, "centre_eV": -9.13, "lower_mark_eV": -10.9, "upper_mark_eV": -4.8}, "As 4p": {"electrons_per_atom": 1.2, "centre_eV": -5.07, "lower_mark_eV": -8.5, "upper_mark_eV": -1.9}, "O 2p": {"electrons_per_atom": 5.0, "centre_eV": -2.58, "lower_mark_eV": -6.8, "upper_mark_eV": -0.6}}, "shares_within_0.3_eV_of_the_valence_band_top_percent": {"O 2p": 89, "Fe 3d": 7, "As 4p": 1, "the rest": 2}, "shares_within_0.3_eV_of_the_conduction_band_bottom_percent": {"Fe 3d": 89, "O 2p": 7, "As 4s": 1, "As 4p": 1, "the rest": 1}, "shares_of_the_highest_filled_state_percent": {"O 2p": 90, "Fe 3d": 7, "As 4p": 1, "the rest": 2}, "shares_of_the_lowest_empty_state_percent": {"Fe 3d": 87, "O 2p": 6, "As 4s": 4, "As 4p": 1, "the rest": 2}}, "structure": {"cell": {"a": 13.671, "b": 6.713, "c": 9.796, "beta": 127.26}, "sites": [["Fe", "4a", 0, 0.2339, 0], ["As", "4a", 0.132, 0.105, 0.8184], ["As", "4a", 0.2386, 0.454, 0.724], ["As", "4a", 0.3665, 0.0793, 0.6778], ["O", "4a", 0.0164, 0.1055, 0.829], ["O", "4a", 0.1256, 0.0507, 0.1839], ["O", "4a", 0.1426, 0.345, 0.7632], ["O", "4a", 0.1506, 0.3857, 0.0702], ["O", "4a", 0.2601, 0.2688, 0.6186], ["O", "4a", 0.2785, 0.0911, 0.0129], ["O", "4a", 0.3644, 0.4708, 0.4084], ["O", "4a", 0.4031, 0.029, 0.3538], ["O", "4a", 0.4758, 0.1673, 0.6714]], "relaxed_in": "r²SCAN+U (U = 2.5 eV on Fe)", "starting_structure": "a calculated one from the Alexandria database"}, "ground_state": {"method": "r²SCAN+U", "program": "our DFT code", "energy_above_hull_meV_per_atom": 23, "magnetic_order": "antiferromagnetic"}, "run_times": {"this_property": ["Our DFT code, r²SCAN+U single point with density of states (26 atoms, 5×5×5 k-mesh, 10×10×10 k-mesh for the density of states, spin-polarised): 10 min on 16 vCPUs (AMD EPYC)."]}}